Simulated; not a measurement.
{"formula": "Ti8C3As2N3", "space_group": "P-3m1", "property": "optical response and colour of a metal", "method": {"name": "r²SCAN", "program": "dft", "known_error": "In our tests on 21 metals, its reflectance near 633 nm missed the measured one by 4 percentage points in the median, but by 19 to 28 in copper, TiN and AuAl₂, and in an earlier test by 38 in VN."}, "notes": ["The spectrum is that of independent particles, without local fields or spin–orbit coupling. The free electrons' damping isn't calculated, but taken as 0.1 eV. The transitions between bands are smeared by 0.1 eV, and their lifetimes, which would smooth peaks and dips, are left out.", "A reflectance is a flat surface's at normal incidence, and the colour is that of its mirror reflection in daylight. They and ε are means over polarisations. The film is free-standing and has that mean ε, and the sunlight is AM1.5G. The sphere is far smaller than the wavelength, and a value for a range is a mean over photon energy.", "The lowest plasmon is taken as the first energy at which ε₁ rises through zero with an ε₂ under 2, or under 5 if that zero is sharp. The strongest peak of energy loss can lie far higher. Over 8 eV ε₁ often grazes zero, so the plasmon can be many eV wide, and another zero could have counted. Its energy hasn't been tested against measurement."], "structure": {"cell": {"a": 3.107, "c": 21.722}, "sites": [["Ti", "2c", 0, 0, 0.1658], ["Ti", "2c", 0, 0, 0.3389], ["Ti", "2d", "1/3", "2/3", 0.0554], ["Ti", "2d", "1/3", "2/3", 0.4436], ["C", "1a", 0, 0, 0], ["C", "2d", "1/3", "2/3", 0.8841], ["As", "2d", "1/3", "2/3", 0.2531], ["N", "1b", 0, 0, 0.5], ["N", "2d", "1/3", "2/3", 0.6101]], "relaxed_in": "r²SCAN", "starting_structure": "a calculated one from the Open Quantum Materials Database"}, "values": {"unscreened_plasma_energy_of_free_electrons_eV": 2.69, "least_unscreened_plasma_energy_over_polarisations_eV": 2.64, "polarisation_of_plasmon_and_onset": "none, as they are those of the mean ε", "lowest_plasmon_eV": 17.07, "interband_onset_eV": null, "reflectance_percent": {"450 nm": 46, "550 nm": 51, "633 nm": 58, "650 nm": 58}, "permittivity_at_633_nm": {"ε1": -5.4, "ε2": 18}, "interband_ε2": {"0.5 eV": 90, "0.75 eV": 58, "1 eV": 48, "1.25 eV": 40, "1.5 eV": 27, "2 eV": 17, "3 eV": 11, "5 eV": 9.7}, "plasmonic_quality_−ε1/ε2_at_633_nm": 0.3, "colour_CIELAB": {"L*": 77, "a*": 4, "b*": 7, "C*": 8}, "sunlight_absorbed_by_an_opaque_piece_percent": 41, "daylight_through_a_10_nm_film_percent": 31, "width_of_hyperbolic_range_eV": 0.0, "absorption_of_a_small_sphere_in_water_um2_per_um3": {"400 to 700 nm": 19, "700 to 1350 nm": 4.6}, "mean_interband_ε2_from_800_to_2500_nm": 49}, "ground_state": {"method": "r²SCAN", "program": "dft", "energy_above_hull_meV_per_atom": 69, "magnetic_order": "none"}, "notes_on_the_results": {"notes": ["The free electrons' plasma energy is 2.69 eV (2.7 across c and 2.6 along c). The mean ε₁ first rises through zero at 2.54 eV, but with an ε₂ of 12 that is too damped to count as a plasmon. The lowest zero that is sharp, or has little loss, is the plasmon at 17.07 eV.", "The mean ε₂ of the transitions between bands is already over 1 at 0.3 eV, the lowest energy that is looked at, so no onset is given. A clear window, in which it stays under 1 just above the plasmon, is looked for only where the plasmon lies under 5 eV.", "At 633 nm, depending on the polarisation, it reflects 56% across c and 63% along c, a contrast of 8 points by the unrounded values.", "The absorption of a small sphere of it in water has no strong, clear peak between 0.5 and 5 eV, but rises to 40 μm² per μm³ by 5 eV. The sphere's plasmon needs ε₁ near −3.5 and a small ε₂.", "From 2.39 eV to 3.31 eV, ε₁ is negative for one polarisation and positive for another, and that is the widest of several such stretches. But to count as hyperbolic it has to be larger in size than ε₂ in both, and no such range is 0.05 eV wide. Within that stretch it comes nearest at 2.60 eV, where ε is 1.8 + 12i across c and −2.9 + 13i along c."]}, "run_times": {"this_property": ["r²SCAN single point with independent-particle optics (16 atoms, 392 k-points, 178 bands, k·p interpolation between the k-points): 4.5 min on 4 vCPUs (Intel Xeon)."]}}